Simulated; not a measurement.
{"formula": "RbLiBrCl", "space_group": "Cmcm", "property": "relaxed structure and formation energy", "method": {"name": "r²SCAN+rVV10", "program": "dft"}, "notes": ["A learned potential took the relaxation's first steps, and DFT finished it. No distortion of lower symmetry was looked for, except any that an order of spins or orbitals brings, so the crystal may be unstable against one.", "The hull is built from a list of measured and predicted phases of these elements, in the same method. Most of those were relaxed by a learned potential and then loosely by DFT, which in a few left the potential's cell as it was.", "The formation energy is relative to bcc Rb, bcc Li, solid Br₂ and Cl₂ molecules.", "Our list of phases has no other structure of this formula, so none was compared.", "The gap of a halide in r²SCAN+rVV10 is typically 25 to 35% too narrow, by our tests."], "structure": {"cell": {"a": 4.321, "b": 14.536, "c": 7.139}, "sites": [["Rb", "4c", 0, 0.3779, 0.25], ["Li", "4c", 0, 0.1022, 0.25], ["Br", "4c", 0, 0.6936, 0.25], ["Cl", "4a", 0, 0, 0]], "relaxed_in": "r²SCAN+rVV10", "before_relaxation": {"source": "a calculated one, made by putting other elements into a structure from the Materials Project or the Crystallography Open Database and relaxing it with the learned potential PET-OMat", "space_group": "Cmcm", "cell": {"a": 4.371, "b": 15.072, "c": 7.371}, "sites": [["Rb", "4c", 0, 0.3746, 0.25], ["Li", "4c", 0, 0.0972, 0.25], ["Br", "4c", 0, 0.6891, 0.25], ["Cl", "4a", 0, 0, 0]]}}, "values": {"formation_energy_eV_per_atom": -2.052, "energy_above_hull_meV_per_atom": 3, "cohesive_energy_eV_per_atom": 3.36, "band_gap_eV": 5.36, "gap_is_direct": true, "least_direct_gap_eV": 5.36, "density_g_per_cm3": 3.08, "volume_Å3_per_atom": 28.03, "magnetic_order": "none", "dimensions_of_bonding": 3, "is_polar": false, "nearest_neighbours_Å": {"Li–Cl": 2.32, "Li–Br": 2.54, "Rb–Cl": 3.32}, "neighbours": {"Rb": "4 Cl at 3.32 Å and 4 Br (2 at 3.44 and 2 at 3.72 Å)", "Li": "2 Cl at 2.32 Å and 2 Br at 2.54 Å [LiCl₂Br₂ tetrahedron, angles 100 to 117°]", "Br": "2 Li at 2.54 Å (117° apart) and 4 Rb (2 at 3.44 and 2 at 3.72 Å)", "Cl": "2 Li at 2.32 Å (180° apart) and 4 Rb at 3.32 Å"}, "shortest_distances_of_other_pairs_Å": {"Rb–Li": 3.91}, "lowest_mixture_of_other_formulas": [{"formula": "RbBr", "space_group": "Pm-3m", "share_of_atoms": 0.5, "formation_energy_eV_per_atom": -1.985, "structure_is_from": "the Materials Project"}, {"formula": "LiCl", "space_group": "Fm-3m", "share_of_atoms": 0.5, "formation_energy_eV_per_atom": -2.126, "structure_is_from": "the Materials Project"}], "energy_above_that_mixture_meV_per_atom": 3}, "notes_on_the_results": {"notes": ["Through its 2 Br and 2 Cl, Li shares corners with 4 Li (Li–Br/Cl–Li 117 to 180°). That count leaves out Rb.", "The RbBr in the mixture lies 3 meV per atom below its usual form, which is in space group Fm-3m (COD 9009737).", "No moments survive from a start with parallel spins.", "The band gap is direct, at Γ."], "on_the_method": {"known_error": "On compounds with a large volume per atom in our tests, it missed measured formation enthalpies by 0.06 eV per atom and volumes by 1.7% on average. Its competing phases and elements may have used any of our builds. Put on one zero, their energies agreed within 0.13 meV per atom in nine of ten, but about one magnetic run in fifty ended in another state."}}, "run_times": {"relaxation_and_ground_state": ["The learned potential PET-MAD, first guess at the structure, which DFT may not use (8 atoms): 19 s on 4 vCPUs (AMD EPYC).", "r²SCAN+rVV10 single point, 2 runs (8 atoms): 12 s (48 k-points, spin-polarised) and 16 s (162 k-points) on 4 vCPUs (Intel Xeon).", "r²SCAN+rVV10 relaxation (8 atoms, 48 k-points, 5 steps): 15 s on 4 vCPUs (Intel Xeon).", "r²SCAN+rVV10 single point with band energies, 2 runs (8 atoms, 48 k-points): 7 s (bands at 4 k-points) and 12 s (bands at 71 k-points) on 4 vCPUs (Intel Xeon).", "Together these used 5.4 vCPU-minutes."]}}